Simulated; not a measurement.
{"film": "amorphous In–Ga–Zn oxide (In:Ga:Zn = 1:1:2)", "defect": "an oxygen vacancy", "method": "Plane-wave PAW DFT in VASP 6.6.1, with the potentials In_d, Ga_d_GW, Zn, O and H, at 450 eV, in a periodic amorphous cell of about 72 metal atoms, made self-consistent at the one k-point (¼, ¼, ¼). Each run begins with a rough one in PBEsol, which in a charged cell gives a BRMIX warning, as it starts from neutral atoms. Every run is a single point at a structure that r²SCAN relaxed in our DFT code, in a cell that a learned potential had quenched. A defect's structure is a minimum from a search about one site. It needn't be the lowest there, nor its charge the stable one. The cell has one defect for about 100 O, and a uniform background cancels any charge. Its O are matched to the perfect film's by the least movement, which also names any vacant site, and a distance from the defect is from the nearest of that site and its H. r²SCAN and LAK are meta-GGAs, and HSE06 is a screened hybrid. A shift is a core electron's binding energy, as XPS sees it, less its element's mean in the perfect cell. An initial-state shift has no hole, and is that of the depth of r²SCAN's 1s level, for the metals too. A shift with the hole comes from the cost in total energy of taking an electron from one atom's O 1s, In 3d, Ga 2p or Zn 2p shell and out of the cell, while the valence electrons relax, without spin, and the atoms and the other core electrons are held. That cost less the 1s level's depth is set against its mean over eight O, or two atoms of that metal, drawn at random from the perfect cell, and the difference is added to the initial-state shift. A defect's cell is aligned with the perfect one on the levels of the half of the atoms that lie furthest from the defect. The atoms described are any hydroxyl's O, the nearest metal to any H on metal and, where electrons are trapped, the nearby metal or pair of metals whose spheres gain most s electrons in r²SCAN. Beside an H, those must also match the metals that hold the electrons in our DFT code. If that leaves no O or no metal, the most changed one is added, which is that within 4 Å whose 1s level the defect moves most, up or down. In, Ga and Zn count as bonded to O within 2.65, 2.35 and 2.5 Å, and to H within 2.45, 2.2 and 2.25, and H to O within 1.3.", "film's_making": "The film is modelled by 8 cubic, periodic and stoichiometric cells of 162 atoms, with no surface and no hydrogen of their own. A learned potential cooled each from a melt, at 30 K/ps from 1,900 to 700 K, at no pressure. Most compositions were cooled more slowly, but those like this one then tend to crystallise. r²SCAN relaxed the cells to zero pressure, though a cube keeps a shear stress of about 1 GPa, and aged them: it put a vacancy (neutral, and +2) or a proton at each O, or a hydride beside each metal atom, relaxed, undid that and relaxed again, and kept any form that was over 0.04 eV lower with no O–O or metal–metal bond. A wider search can still find lower ones. A sputtered or ALD film isn't made so, and its structure may differ.", "known_errors": "An initial-state shift can have the wrong sign beside a defect: in our first 450 or so defects, r²SCAN's hole added 0.4 to 1.0 eV at a hydroxyl, and took 0.3 to 1.0 eV from a metal with trapped electrons, 0.2 ± 0.1 from a hydride's metal and 0.1 ± 0.2 from an O beside a vacancy. Beside a charged defect that was alone, with no free carriers, the shifts would be roughly 0.2 eV higher for each positive charge and lower for each negative one, which can be 100% of them, and that isn't added. The few drawn atoms leave the zero of the shifts with a hole unsure by about 0.04 eV, or 8% of a shift of 0.5 eV. In five defects' cells, a cutoff of 600 eV or four k-points moved r²SCAN's shifts by at most 0.01 eV, or 2% of their mean size. Between gases, such shifts were within about 5% of those of PySCF with all electrons, though each metal had only two or three gases. No larger cell was tried, and no second code has repeated a film.", "lab_check": "Against hydroxyls' measured O 1s shifts in eight crystalline hydroxides and oxyhydroxides, r²SCAN's were 14% (0.16 eV) off on average, mostly too small, which passes our bar of 25%. LAK's and HSE06's were 12% off. In amorphous InGaZnO₄, ZnGa₂O₄ and ZnAl₂O₄, seven separations of O 1s from a metal's line, less the same in that metal's own oxide, were 92% (0.23 eV) off in r²SCAN, which misses that bar, though the sources themselves scatter by 0.1 to 0.3 eV. The shifts of metal–metal bonds in GaSe and InSe had the right sign and were 33% too small, but are too few for a test. No shift at a vacancy or a hydride was checked.", "series": "XPS shifts: oxygen vacancies in amorphous In–Ga–Zn oxide (In:Ga:Zn = 1:1:2)", "cell": {"name": "cell 3, site 122", "atoms_with_no_defect": "In18 Ga18 Zn36 O90", "side_Å": 12.61, "film's_density_g/cm³": 5.67}, "charge": "+2", "metals_about_the_vacant_site_in_the_perfect_film": "InGaZn2", "atoms_within_4_Å_of_the_defect_or_described_below,_by_their_numbers_in_this_cell,_xyz_in_Å": "the vacant site: 0.00 0.00 0.00; Zn 51: -0.56 1.36 0.94; O 138: -1.85 -0.08 1.17; O 154: -0.38 1.95 -1.06; In 15: -1.55 -1.72 0.01; Ga 31: -0.63 0.56 -2.34; O 72: 1.19 1.37 1.75; O 149: -0.87 -1.59 -1.91; O 140: 2.86 -0.14 -0.48; O 112: 1.00 -0.03 -2.93; Zn 62: 2.64 1.66 0.34; O 94: -2.54 0.54 -1.79; Zn 55: 2.53 -2.01 -0.81; O 81: -0.77 -3.04 1.37; Zn 46: 2.58 0.87 -2.30; O 88: -1.87 2.76 1.27; Zn 54: 0.91 0.36 3.44; In 2: -2.47 2.65 -0.93; O 73: 2.19 -2.94 1.17; Ga 18: 0.77 -2.95 2.40; Zn 60: 0.88 3.59 -1.31; O 90: -1.07 0.54 3.78; Ga 30: -2.78 -0.04 2.83", "about_this_form": ["The film doesn't go back once this defect is undone, so its changes include a lasting rearrangement."], "atoms": [{"line": "O 1s of atom 154", "is": "the most changed O within 4 Å", "neighbours_(and_how_many_O_each_metal_has)": "Ga at 1.91 Å (5 O), Zn at 2.08 Å (4 O), Zn at 2.09 Å (4 O), In at 2.21 Å (6 O)", "from_the_defect_Å": 2.25, "in_the_perfect_film": "Ga at 1.91 Å (5 O), Zn at 1.92 Å (4 O), In at 2.09 Å (6 O), Zn at 2.43 Å (5 O)", "moved_from_there_Å": 0.74, "initial-state_shift_in_r²SCAN_eV": 0.35, "of_which_the_change_from_the_perfect_film_eV": 0.92, "shift_with_the_hole_eV": {"r²SCAN": 0.22, "LAK": 0.24, "HSE06": 0.24}}, {"line": "Ga 2p of atom 31", "is": "the most changed metal within 4 Å", "neighbours": "O at 1.83, 1.91, 1.99, 2.03 and 2.20 Å; nearest metal Zn at 2.98 Å", "from_the_defect_Å": 2.49, "in_the_perfect_film": "O at 1.84, 1.91, 1.91, 2.01 and 2.19 Å; nearest metal In at 2.94 Å", "moved_from_there_Å": 0.55, "initial-state_shift_in_r²SCAN_eV": 0.4, "of_which_the_change_from_the_perfect_film_eV": 0.76, "shift_with_the_hole_eV": {"r²SCAN": 0.33, "LAK": 0.34, "HSE06": 0.35}}], "other_atoms_within_4_Å": {"columns": "the atom (and its neighbours), its distance from the defect in Å, its initial-state shift in r²SCAN, and the change in that from the perfect film, in eV", "rows": ["Zn 51 (4 O) 1.75 0.15 0.35", "O 138 (InGaZn, was In2GaZn) 2.19 0.34 0.56", "In 15 (4 O, was 5 O) 2.32 0.59 0.68", "O 72 (Zn4) 2.52 0.67 0.41", "O 149 (In2GaZn) 2.63 0.35 0.68", "O 140 (GaZn3) 2.90 -0.17 -0.08", "O 112 (GaZn2) 3.10 -0.41 0.27", "Zn 62 (4 O) 3.13 0.45 0.26", "O 94 (In2GaZn) 3.15 -0.08 0.51", "Zn 55 (4 O) 3.33 0.54 -0.02", "O 81 (In2Ga) 3.43 0.67 0.13", "Zn 46 (4 O) 3.56 -0.24 0.29", "O 88 (InZn3) 3.57 -0.33 -0.18", "Zn 54 (4 O) 3.58 0.40 0.24", "In 2 (6 O) 3.74 0.20 0.37", "O 73 (InGaZn2, was GaZn3) 3.85 0.66 0.21", "Ga 18 (4 O) 3.88 0.52 0.21", "Zn 60 (4 O) 3.92 0.18 0.52", "O 90 (InGaZn2) 3.96 -0.01 0.10", "Ga 30 (5 O) 3.97 0.23 0.29"]}, "initial-state_shifts_in_r²SCAN_of_the_cell's_89_O": {"mean_change_from_the_perfect_film_of_the_11_within_4_Å_eV": 0.32, "greatest_eV": {"here": 0.73, "at_the_same_sites_in_the_perfect_film": 0.83}, "number_over_+0.8_eV": {"here": 0, "at_the_same_sites_in_the_perfect_film": 1}}, "rough_addition_to_the_shifts_beside_the_defect_if_it_were_alone,_with_no_background_or_free_carriers,_as_a_point_charge_in_the_film's_calculated_static_permittivity_eV": 0.46, "mean_seconds_for_one_hole_on_16_vCPUs,_with_the_last_two_starting_from_r²SCAN's_orbitals": {"the start in PBEsol": 202, "r²SCAN": 324, "LAK": 378, "HSE06": 2054}, "run_times": ["r²SCAN ground state, with core levels and field gradients, in VASP, 2 runs (161 to 162 atoms): 491 to 840 s each on 16 vCPUs (AMD EPYC, Intel Xeon).", "single points with a core hole in r²SCAN, then LAK, then HSE06, in VASP, 2 runs (161 atoms): 2,327 to 3,592 s each on 16 vCPUs (AMD EPYC).", "LAK ground state, with core levels and field gradients, in VASP (161 atoms): 808 s on 16 vCPUs (AMD EPYC).", "HSE06 ground state, with core levels and field gradients, in VASP (161 atoms): 3,285 s on 16 vCPUs (AMD EPYC)."]}